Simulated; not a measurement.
{"formula": "YInBi2", "space_group": "P4/mmm", "property": "band gap", "method": {"name": "HSE06, without phonons or spin–orbit coupling", "program": "dft", "known_error": "In our tests HSE06 closed several narrow gaps, of up to 0.3 eV, and an optical one of 0.75 eV. A zero can also be false where the real crystal has a lower symmetry."}, "values": {"band_gap_eV": 0.0, "band_gap_with_spin_orbit_eV": null}, "structure": {"cell": {"a": 5.145, "c": 4.212}, "sites": [["Y", "1a", 0, 0, 0], ["In", "1c", 0.5, 0.5, 0], ["Bi", "2e", 0, 0.5, 0.5]], "relaxed_in": "r²SCAN+rVV10", "starting_structure": "a calculated one from the Alexandria database"}, "ground_state": {"method": "r²SCAN+rVV10", "program": "dft", "energy_above_hull_meV_per_atom": 150, "band_gap_eV": 0.0, "band_gap_with_spin_orbit_eV": 0.0, "magnetic_order": "none"}, "notes_on_the_results": {"notes": ["HSE06 with spin–orbit coupling wasn't run, since so plain a metal would have no gap with it either."]}, "run_times": {"this_property": ["HSE06 single point with band energies (4 atoms, 128 k-points, bands at 7 k-points): 16 s on 16 vCPUs (Intel Xeon)."]}}